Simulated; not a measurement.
{"formula": "Ba2As2Se5", "space_group": "P2_1", "property": "orbital make-up of the electronic states", "method": {"name": "r²SCAN+rVV10, with Löwdin's projections of the states", "program": "our DFT code", "known_error": "In our tests on 61 crystals, our DFT code and VASP agreed within 0.05 eV on a centre and 1 point on a share nine times in ten, but another choice of orbitals often changes a share by 10 to 60% of itself, and typically moves a centre by 0.1 eV, or by 0.3 for an early metal's d and 0.7 for a metal's p."}, "notes": ["Our DFT code projects the states on free atoms' orbitals, made orthogonal by Löwdin's method, and our own script averages over energy, so counts and shares are approximate.", "A shell's centre is the mean energy of the middle 80% of its filled states, over all its element's atoms, and its marks are the means around their 10% and 90% points. Its count includes its share of the bonds, so a formally empty shell has one too.", "Energies are from the valence-band top, and states are counted down to −17 eV. A shell may have gaps between its marks, so its centre is a mean and needn't be a level. Weight in a distant band can pull a mark far out, and the centre too.", "The shares of the highest filled and the lowest empty state are means over any states that are degenerate with them. Those within 0.3 eV can differ, since a flatter band nearby can outweigh that state.", "The rest of the states lies in shells that aren't named, such as most elements' outer s, or in no orbital, as between the atoms. Most metals' empty p shells aren't projected on, so their neighbours' counts and shares take in part of that weight.", "The empty d shell of Ba is projected on for the shares, and not for the counts.", "The d shell of Ba is wide enough to take in part of the neighbours' states, so its weight in the filled states can be too high.", "These states are calculated without spin–orbit coupling, which would split Ba 5p and Se 4p.", "The remaining notes are on the crystal's structure and ground state.", "The gap in r²SCAN+rVV10 is typically 20 to 30% too narrow, by our tests."], "structure": {"cell": {"a": 9.501, "b": 12.396, "c": 10.056, "beta": 117.61}, "sites": [["Ba", "2a", 0.0789, 0, 0.1434], ["Ba", "2a", 0.1759, 0.6577, 0.3456], ["Ba", "2a", 0.3308, 0.1611, 0.6469], ["Ba", "2a", 0.4169, 0.5078, 0.8408], ["As", "2a", 0.0368, 0.4259, 0.5126], ["As", "2a", 0.2185, 0.736, 0.007], ["As", "2a", 0.2296, 0.8509, 0.7494], ["As", "2a", 0.3996, 0.3087, 0.2619], ["Se", "2a", 0.042, 0.2486, 0.0184], ["Se", "2a", 0.0499, 0.6089, 0.6065], ["Se", "2a", 0.1162, 0.3309, 0.7404], ["Se", "2a", 0.2128, 0.0186, 0.8612], ["Se", "2a", 0.2602, 0.4091, 0.4714], ["Se", "2a", 0.2982, 0.5556, 0.1024], ["Se", "2a", 0.3359, 0.8932, 0.5692], ["Se", "2a", 0.3727, 0.8309, 0.2377], ["Se", "2a", 0.4368, 0.1328, 0.3688], ["Se", "2a", 0.4937, 0.2792, 0.0727]], "relaxed_in": "r²SCAN+rVV10", "starting_structure": "a measured one from the Crystallography Open Database"}, "values": {"filled_shells": {"Ba 5p": {"electrons_per_atom": 6.0, "centre_eV": -12.54, "lower_mark_eV": -13.2, "upper_mark_eV": -11.9}, "As 4s": {"electrons_per_atom": 1.8, "centre_eV": -10.61, "lower_mark_eV": -14.6, "upper_mark_eV": -3.7}, "As 4p": {"electrons_per_atom": 2.9, "centre_eV": null, "lower_mark_eV": null, "upper_mark_eV": -1.4}, "Se 4p": {"electrons_per_atom": 4.8, "centre_eV": -2.05, "lower_mark_eV": -5.1, "upper_mark_eV": -0.6}}, "shares_within_0.3_eV_of_the_valence_band_top_percent": {"Se 4p": 76, "As 4p": 13, "As 4s": 5, "Ba 5d": 3, "the rest": 3}, "shares_within_0.3_eV_of_the_conduction_band_bottom_percent": {"Se 4p": 37, "As 4p": 36, "As 4s": 10, "Ba 5d": 7, "the rest": 9}, "shares_of_the_highest_filled_state_percent": {"Se 4p": 76, "As 4p": 13, "As 4s": 5, "Ba 5d": 3, "the rest": 3}, "shares_of_the_lowest_empty_state_percent": {"As 4p": 36, "Se 4p": 36, "As 4s": 11, "Ba 5d": 7, "the rest": 10}}, "ground_state": {"method": "r²SCAN+rVV10", "program": "our DFT code", "energy_above_hull_meV_per_atom": 0, "magnetic_order": "none"}, "notes_on_the_results": {"notes": ["Part of As 4p lies far down, among the s bands, which pull its lower mark down to −11.5 eV, and can pull its centre too, which comes out at −4.32 eV, so neither is given as a value.", "The highest energy at which Ba 5p holds most of the states is −12.21 eV, with no empty range between that and the next filled states."]}, "run_times": {"this_property": ["Our DFT code, r²SCAN+rVV10 single point with density of states, 2 runs (36 atoms, 3×3×3 k-mesh, 245-point k-mesh for the density of states): 12 to 13 min each on 16 vCPUs (AMD EPYC).", "Of these, the runs added for the analysis of the shells (methods run: r²SCAN+rVV10) used 3.5 vCPU-hours.", "Of these, the runs added for the analysis of the band edges (methods run: r²SCAN+rVV10) used 3.1 vCPU-hours.", "A calculation may also rest on runs that weren't added for it."]}}